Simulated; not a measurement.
{"formula": "CoTiTeO6", "space_group": "P-31c", "property": "phonon spectrum", "method": {"name": "harmonic phonons by finite displacements in r²SCAN+U", "program": "The DFT code for the forces and phonopy 4.13 for the interpolation, with our own scripts for the force constants and sums", "known_error": "In our tests of r²SCAN on magnetic insulators, mostly with a U, the highest optical frequency at Γ, without any longitudinal shift, was typically 1% from the measured one and at worst 35% (17 crystals), and the entropy, which lacks the spins' part, up to 22% too low (4)."}, "notes": ["The force constants are from frozen waves at 4 distinct wavevectors, on a superlattice that is at least 10 Å across.", "The LO–TO splitting is from Born charges and ε∞ found by perturbation theory with PBEsol+U, on the crystal as relaxed in PBEsol+U, with a U of 3.32 eV on Co, so the longitudinal modes and the highest frequency are less sure than the rest.", "The sums over the modes are given whether or not the crystal survives to each temperature, and leave out anharmonicity, thermal expansion and the spins' part.", "An instability between the calculated wavevectors could be missed, as could a weak one to a uniform strain.", "The Debye temperature is that of a Debye spectrum with the same mean frequency, and can lie far from the usual one, which rests on the sound waves.", "The dispersion's lines are in the reciprocal axes of the conventional cell, and run from Γ up to the wave that doubles the primitive cell. A point with * is interpolated, which is least sure for the lowest branches, and can make a real mode imaginary. At ζ = 0 the longitudinal modes have their shift for that direction.", "The values leave out spin–orbit coupling.", "The remaining notes are on the crystal's structure and ground state.", "In our tests on oxides, the gap in r²SCAN with a U missed measured ones by 0.5 eV on average, and was about as often too wide as too narrow.", "r²SCAN+U can choose the wrong magnetic order, or give one to a crystal that really has none."], "structure": {"cell": {"a": 5.093, "c": 8.925}, "sites": [["Co", "2b", 0, 0, 0], ["Ti", "2c", "1/3", "2/3", 0.25], ["Te", "2d", "2/3", "1/3", 0.25], ["O", "12i", 0.006, 0.358, 0.6333]], "relaxed_in": "r²SCAN+U (U = 2.3 eV on Co and 1.4 eV on Ti)", "starting_structure": "a calculated one from the Alexandria database"}, "values": {"has_imaginary_modes": false, "highest_frequency_cm-1": 721, "optical_frequencies_at_gamma_cm-1": [85, 85, 102, 113, 159, 159, 159, 170, 189, 189, 198, 235, 235, 278, 285, 285, 318, 323, 323, 341, 341, 369, 371, 371, 373, 373, 401, 457, 457, 464, 464, 495, 495, 510, 510, 516, 528, 574, 574, 585, 585, 601, 649, 649, 651, 653, 667, 667, 674, 678, 718], "frequencies_at_zone_boundary_cm-1": {"A": [55, 55, 55, 55, 95, 95, 124, 124, 177, 177, 177, 177, 213, 213, 257, 257, 257, 257, 294, 294, 335, 335, 335, 335, 372, 372, 372, 372, 389, 389, 462, 462, 462, 462, 503, 503, 503, 503, 541, 541, 577, 577, 577, 577, 654, 654, 660, 660, 660, 660, 674, 674, 715, 715], "M": [94, 98, 107, 115, 115, 141, 145, 152, 155, 162, 170, 198, 200, 211, 237, 251, 254, 269, 277, 294, 313, 321, 326, 329, 338, 357, 364, 366, 405, 427, 451, 470, 485, 498, 500, 502, 519, 534, 554, 573, 591, 598, 602, 606, 608, 627, 654, 664, 664, 677, 684, 690, 692, 721], "L": [99, 99, 114, 114, 119, 119, 154, 154, 162, 162, 178, 178, 204, 204, 240, 240, 267, 267, 286, 286, 318, 318, 329, 329, 342, 342, 364, 364, 417, 417, 460, 460, 492, 492, 499, 499, 537, 537, 561, 561, 579, 579, 604, 604, 637, 637, 648, 648, 678, 678, 685, 685, 705, 705]}, "dispersion_cm-1": {"(ζ, 0, 0)": {"ζ = 0": [0, 0, 0, 85, 85, 102, 113, 159, 159, 161, 170, 189, 193, 198, 235, 235, 278, 285, 285, 318, 323, 341, 341, 366, 369, 371, 373, 373, 384, 401, 457, 464, 464, 495, 495, 496, 510, 516, 528, 574, 574, 576, 585, 601, 649, 649, 651, 652, 653, 667, 674, 678, 715, 718], "ζ = 1/4*": [56, 66, 95, 112, 120, 127, 134, 134, 164, 164, 173, 175, 186, 191, 237, 248, 262, 272, 286, 306, 329, 332, 334, 347, 355, 369, 371, 372, 401, 414, 449, 465, 481, 490, 498, 507, 519, 522, 534, 573, 582, 588, 591, 599, 628, 650, 654, 658, 661, 665, 680, 686, 701, 717], "ζ = 1/2": [94, 98, 107, 115, 115, 141, 145, 152, 155, 162, 170, 198, 200, 211, 237, 251, 254, 269, 277, 294, 313, 321, 326, 329, 338, 357, 364, 366, 405, 427, 451, 470, 485, 498, 500, 502, 519, 534, 554, 573, 591, 598, 602, 606, 608, 627, 654, 664, 664, 677, 684, 690, 692, 721]}, "(ζ, ζ, 0)": {"ζ = 0": [0, 0, 0, 85, 85, 102, 113, 159, 159, 161, 170, 189, 193, 198, 235, 235, 278, 285, 285, 318, 323, 341, 341, 366, 369, 371, 373, 373, 384, 401, 457, 464, 464, 495, 495, 496, 510, 516, 528, 574, 574, 576, 585, 601, 649, 649, 651, 652, 653, 667, 674, 678, 715, 718], "ζ = 1/3*": [118, 118, 125, 125, 126, 128, 143, 148, 148, 148, 189, 189, 208, 208, 233, 252, 252, 263, 288, 288, 311, 311, 338, 338, 349, 349, 351, 363, 408, 424, 455, 467, 467, 468, 519, 519, 528, 529, 569, 569, 597, 597, 601, 610, 610, 611, 650, 650, 683, 683, 692, 693, 693, 708], "ζ = 1/2": [94, 98, 107, 115, 115, 141, 145, 152, 155, 162, 170, 198, 200, 211, 237, 251, 254, 269, 277, 294, 313, 321, 326, 329, 338, 357, 364, 366, 405, 427, 451, 470, 485, 498, 500, 502, 519, 534, 554, 573, 591, 598, 602, 606, 608, 627, 654, 664, 664, 677, 684, 690, 692, 721]}, "(0, 0, ζ)": {"ζ = 0": [0, 0, 0, 85, 85, 102, 132, 159, 159, 159, 189, 189, 198, 212, 235, 235, 278, 285, 285, 318, 323, 323, 341, 341, 369, 371, 371, 373, 373, 401, 457, 457, 464, 464, 495, 495, 510, 510, 528, 554, 574, 574, 585, 585, 649, 649, 651, 653, 667, 667, 674, 678, 694, 718], "ζ = 1/4*": [28, 28, 52, 76, 76, 105, 129, 142, 165, 165, 186, 186, 206, 213, 241, 241, 275, 275, 282, 309, 328, 328, 339, 339, 371, 371, 373, 373, 376, 398, 458, 458, 464, 464, 497, 497, 508, 508, 532, 550, 574, 574, 582, 582, 652, 653, 653, 653, 665, 665, 673, 677, 702, 719], "ζ = 1/2": [55, 55, 55, 55, 95, 95, 124, 124, 177, 177, 177, 177, 213, 213, 257, 257, 257, 257, 294, 294, 335, 335, 335, 335, 372, 372, 372, 372, 389, 389, 462, 462, 462, 462, 503, 503, 503, 503, 541, 541, 577, 577, 577, 577, 654, 654, 660, 660, 660, 660, 674, 674, 715, 715]}}, "density_of_states": {"bin_width_cm-1": 40, "percent_of_modes": [0, 1, 7, 7, 9, 3, 6, 5, 9, 5, 3, 5, 7, 5, 8, 4, 9, 7, 0]}, "mean_frequency_cm-1": 394, "mean_frequency_by_element_cm-1": {"Co": 168, "Ti": 308, "Te": 247, "O": 471}, "debye_temperature_of_the_mean_frequency_K": 756, "widest_gap_cm-1": 19, "branch_groups": [{"branches": 30, "range_cm-1": [0, 430], "kinetic_energy_percent": {"O": 48, "Co": 20, "Te": 16, "Ti": 16}}, {"branches": 24, "range_cm-1": [449, 721], "kinetic_energy_percent": {"O": 90}}], "zero_point_energy_meV_per_atom": 73.3, "vibrational_free_energy_meV_per_atom": {"50 K": 73, "100 K": 72, "200 K": 65, "298 K": 51, "600 K": -27, "1000 K": -185}, "vibrational_entropy_J_per_K_mol_atoms": {"50 K": 0.9, "100 K": 3.7, "200 K": 10.6, "298 K": 17.0, "600 K": 31.6, "1000 K": 43.6}, "isochoric_heat_capacity_J_per_K_mol_atoms": {"50 K": 2.2, "100 K": 6.5, "200 K": 13.8, "298 K": 18.2, "600 K": 22.8, "1000 K": 24.1}, "isochoric_specific_heat_at_298_K_J_per_g_K": 0.495, "mean_on_site_force_constant_N_per_m": {"Co": 111, "Ti": 345, "Te": 728, "O": 235}, "rms_displacement_along_one_axis_at_298_K_Å": {"Co": 0.078, "Ti": 0.073, "Te": 0.06, "O": 0.075}, "rms_displacement_along_one_axis_at_0_K_Å": {"Co": 0.043, "Ti": 0.041, "Te": 0.03, "O": 0.053}, "rms_displacement_by_axis_at_298_K_Å": {"Co": {"c": 0.082, "perpendicular to c": 0.076}, "Ti": {"c": 0.09, "perpendicular to c": 0.063}, "Te": {"c": 0.066, "perpendicular to c": 0.057}, "O": {"c": 0.077, "perpendicular to c": 0.075}}}, "ground_state": {"method": "r²SCAN+U", "program": "dft", "energy_above_hull_meV_per_atom": 51, "magnetic_order": "antiferromagnetic"}, "notes_on_the_results": {"notes": ["The optical frequencies at Γ are without the shift of the longitudinal modes, which takes none above the highest.", "The zone's boundary is listed only where a wave doubles the cell. The softest mode there has 42% of its kinetic energy on Te, 30% on O, 16% on Ti and 13% on Co, and moves the atoms mostly perpendicular to c.", "The forces are those of its calculated antiferromagnetic order at 0 K."]}, "run_times": {"this_property": ["r²SCAN+U single point (18 atoms, 96 k-points, spin-polarised): 28 s on 4 vCPUs (AMD EPYC).", "r²SCAN+U single point, 47 runs (spin-polarised): from 18 s (18 atoms, 96 k-points) to 1.7 min (36 atoms, 48 k-points) on 16 vCPUs (AMD EPYC), summing to 41 min.", "PBEsol+U single point, 4 runs (18 atoms, 48 k-points, spin-polarised): from 10 s (light settings) to 12 s on 4 vCPUs (AMD EPYC), summing to 43 s.", "PBEsol+U single point (18 atoms, 320 k-points, spin-polarised): 11 s on 16 vCPUs (AMD EPYC).", "PBEsol+U search for the lowest filling of the orbitals, 2 runs (18 atoms, 18 k-points, spin-polarised, light settings): 7 to 38 s each on 4 vCPUs (AMD EPYC).", "PBEsol+U relaxation (18 atoms, 48 k-points, spin-polarised, 6 steps): 12 s on 16 vCPUs (AMD EPYC).", "PBEsol+U single point with band energies, 3 runs (18 atoms, 320 k-points, spin-polarised): from 15 s (bands at 9 k-points) to 21 s (bands at 15 k-points) on 16 vCPUs (AMD EPYC), summing to 54 s.", "PBEsol+U DFPT permittivity and Born charges with their ground state (18 atoms, 75 k-points, further k-points of its own for the field's response, spin-polarised): 66 s on 16 vCPUs (AMD EPYC).", "phonopy, phonon spectrum and thermal properties from given force constants (18 atoms): 6 s on 4 vCPUs (AMD EPYC).", "phonopy, phonon density of states from given force constants (18 atoms): 4 s on 4 vCPUs (AMD EPYC).", "phonopy, phonon dispersion from given force constants (18 atoms): 1 s on 4 vCPUs (AMD EPYC).", "Together these used 12 vCPU-hours."]}}